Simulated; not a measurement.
{"formula": "Ru3Rh", "space_group": "P6_3/mmc", "property": "Bader charges", "method": {"name": "r²SCAN, with Bader's analysis of the density", "program": "our DFT code", "known_error": "In our tests on over 100 crystals, our DFT code's and VASP's mean charges of an element differed by 0.01 e in the median, and by about 0.3 e at most, in perchlorates, where our DFT code's match a calculation with all the electrons."}, "notes": ["A Bader charge is not an oxidation state: in a salt it's usually smaller, and in an alloy it also counts how the atoms share the space.", "Our own script averages the atoms' charges, and gives any maximum of the density on a bond between two like atoms of a non-metal or metalloid to those atoms.", "Electrons between the atoms, as in an electride, count as an atom's unless the density has a maximum there."], "structure": {"cell": {"a": 5.409, "c": 4.271}, "sites": [["Ru", "6h", 0.8336, 0.6672, 0.25], ["Rh", "2c", "1/3", "2/3", 0.25]], "relaxed_in": "r²SCAN", "starting_structure": "a calculated one from the Materials Project"}, "values": {"mean_charges_e": {"Ru": 0.07, "Rh": -0.22}, "mean_basin_volumes_Å3": {"Ru": 13.5, "Rh": 13.7}}, "ground_state": {"method": "r²SCAN", "program": "our DFT code", "energy_above_hull_meV_per_atom": 12, "magnetic_order": "none"}, "run_times": {"this_property": ["Our DFT code, r²SCAN single point with Bader charges (8 atoms, 972 k-points): 19 s on 4 vCPUs (AMD EPYC)."]}}